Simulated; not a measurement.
{"formula": "Na3NpO4(OH)2", "space_group": "Fdd2", "property": "Mössbauer parameters", "of": {"nucleus": "237Np"}, "method": {"name": "r²SCAN", "program": "dft", "known_error": "In our tests its isomer shifts missed 6 measured ones by 6 mm/s on average, of a range of 92."}, "notes": ["The parameters are for atoms at rest. They are calculated with harder PAW data than usual. Velocities are for the γ ray of 59.54 keV. The coupling is eQVzz, for the ground level's tabulated quadrupole moment Q of +3886 mb (Stone, IAEA, INDC(NDS)-0833, 2021).", "The isomer shift is against NpAl₂, from the density at the nucleus by a straight line that is fitted to the measured shifts of 6 sites. So few sites, of which only one is in a metal, make the known error itself unsure. The one of Np(VI) was missed by 16 mm/s when it was left out of the fit. We haven't compared this nucleus's calculated couplings with measured ones.", "Spin–orbit coupling is left out, which can move the gradients at and beside Np. In our tests it moved some heavy elements' by next to nothing, and Bi's in Bi₂Se₃ by over half.", "The remaining notes are on the crystal's structure and ground state.", "Where empty 5f levels set the gap, that in r²SCAN can be far narrower than a hybrid functional's, and we haven't tested it against measurement.", "With spin–orbit coupling a gap in r²SCAN is usually too narrow, so it needn't be nearer the real one than the gap without."], "values": {"sites": {"Np": {"isomer_shift_mm_per_s": -81, "quadrupole_coupling_mm_per_s": -127.36, "Vzz_1e21_V_per_m2": -65.1, "asymmetry": 0.29, "Vzz_axis": "at 89° to its shortest bond (to O)"}}}, "structure": {"cell": {"a": 5.927, "b": 20.072, "c": 10.211}, "sites": [["Na", "8a", 0, 0, 0], ["Na", "16b", 0.0042, 0.0911, 0.3422], ["Np", "8a", 0, 0, 0.6656], ["O", "16b", 0.0579, 0.3205, 0.402], ["O", "16b", 0.1054, 0.3027, 0.7851], ["O", "16b", 0.1094, 0.3022, 0.0482], ["H", "16b", 0.0065, 0.3624, 0.3651]], "relaxed_in": "r²SCAN", "starting_structure": "a measured one from the Crystallography Open Database"}, "ground_state": {"method": "r²SCAN", "program": "dft", "energy_above_hull_meV_per_atom": 5, "magnetic_order": "none"}, "run_times": {"this_property": ["r²SCAN single point with electric field gradients (24 atoms, 135 k-points, 800 eV cutoff): 35 s on 16 vCPUs (AMD EPYC)."]}}